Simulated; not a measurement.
{"formula": "Co2PaO6", "space_group": "P-31m", "property": "effective masses", "method": {"name": "r²SCAN+U without spin–orbit coupling or phonons, as the bare bands' conductivity masses, averaged over each edge's carriers at 300 K", "program": "The DFT code and BoltzTraP2 26.3.1", "known_error": "We have no test on magnets or on bands as narrow as its electrons', whose masses depend strongly on the functional and the U, and whose real carriers often hop as small polarons."}, "notes": ["A carrier's mass is the harmonic mean over directions.", "The distance to the next band is the least at one k-point, among the states within 0.1 eV of the edge.", "The masses are averaged over magnetic domains.", "The moments are held in their order, which a real crystal may have lost at 300 K. Another order, even of nearly the same energy, can halve or double a heavy mass.", "The magnetic cell is 4 times as large as the crystal's primitive cell. That folds the bands, so the next band can be the same one, brought from another wavevector.", "These masses can depend strongly on the U, and with the same U two codes differed by a quarter in one of our tests. Real carriers in such a crystal may hop as small polarons, which are left out.", "In reality an actinide's 5f bands are much changed by spin–orbit coupling and by correlation, which are left out, so the figures for any edge that is made of them are only a rough guide.", "The remaining notes are on the crystal's structure and ground state.", "Few compounds of Pa have been made, so a missing competing phase is likelier than usual.", "r²SCAN+U can choose the wrong magnetic order, or give one to a crystal that really has none."], "caution": "Some of these results are doubtful; see the notes after them.", "values": {"electron_mass_mₑ": 12, "electron_masses_by_direction_mₑ": {"in the ab plane": 8.6, "along c": 40}, "electron_density_of_states_mass_mₑ": 13, "effective_density_of_conduction_states_at_300_K_per_cm3": 1.2e+21, "distance_to_the_next_conduction_band_of_its_spin_eV": 0.0, "hole_mass_mₑ": 2.7, "hole_masses_by_direction_mₑ": {"in the ab plane": 2.7, "along c": 2.7}, "hole_density_of_states_mass_mₑ": 3.4, "effective_density_of_valence_states_at_300_K_per_cm3": 1.5e+20, "distance_to_the_next_valence_band_of_its_spin_eV": 0.0}, "structure": {"cell": {"a": 4.839, "c": 4.751}, "sites": [["Co", "2c", "1/3", "2/3", 0], ["Pa", "1b", 0, 0, 0.5], ["O", "6k", 0.3595, 0, 0.2195]], "relaxed_in": "r²SCAN+U (U = 2.3 eV on Co)", "starting_structure": "a calculated one from the Alexandria database"}, "ground_state": {"method": "r²SCAN+U", "program": "dft", "energy_above_hull_meV_per_atom": 107, "magnetic_order": "antiferromagnetic", "kind_of_order_is_decided_in_this_method": false}, "notes_on_the_results": {"notes": ["The gap of these bands, 0.13 eV, is well under HSE06's, 2.22, so their edges may be other states than the real ones, or have other shapes.", "The real crystal may be a metal, without these band edges.", "The remaining notes are on the crystal's structure and ground state.", "The magnetic order is undecided, since the lowest states are too close to rank with confidence.", "In its magnetic order, a distortion strains the crystal by up to 0.7% and shifts atoms by up to 0.03 Å, which is averaged out in the structure that is given.", "The ground state's band edges weren't searched for again with spin–orbit coupling, so its gap with that may be too wide.", "Where a spin is spread over several atoms, as here, the gap in r²SCAN+U was mostly from a tenth to nearly all of HSE06's in our tests."]}, "run_times": {"this_property": ["r²SCAN+U single point with band energies, 8 runs (36 atoms, 384 k-points, spin-polarised): from 2.9 min (bands at 160 k-points) to 8.3 min (bands at 258 k-points) on 16 vCPUs, summing to 45 min.", "BoltzTraP2, band interpolation and Boltzmann transport (36 atoms, 20 bands, 557 irreducible k-points): 5 s on 4 vCPUs (AMD EPYC).", "Together these used 12 vCPU-hours."]}}